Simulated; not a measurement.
{"formula": "LaY3As4", "space_group": "Cmmm", "property": "relaxed structure and formation energy", "method": {"name": "r²SCAN+rVV10", "program": "dft"}, "notes": ["A learned potential took the relaxation's first steps, and DFT finished it. No distortion of lower symmetry was looked for, except any that an order of spins or orbitals brings, so the crystal may be unstable against one.", "The hull is built from a list of measured and predicted phases of these elements, in the same method. Most of those were relaxed by a learned potential and then loosely by DFT, which in a few left the potential's cell as it was.", "In our tests the cohesive energies of 22 transition metals missed by 0.4 eV per atom on average, and a compound carries its elements' errors in proportion.", "The states at the Fermi level are averaged over about 0.1 eV.", "A label such as Y1 counts that element's sites, in the structure's order.", "Our list of phases has no other structure of this formula, so none was compared."], "values": {"formation_energy_eV_per_atom": -1.813, "energy_above_hull_meV_per_atom": 18, "cohesive_energy_eV_per_atom": 5.5, "band_gap_eV": 0.0, "states_at_fermi_level_per_eV_per_atom": 0.07, "unenhanced_sommerfeld_coefficient_mJ_per_K2_per_mol_of_atoms": 0.17, "density_g_per_cm3": 5.7, "volume_Å3_per_atom": 25.69, "magnetic_order": "none", "dimensions_of_bonding": 3, "is_polar": false, "nearest_neighbours_Å": {"Y–As": 2.9, "La–As": 3.0}, "neighbours": {"La": "6 As (2 at 3.00 and 4 at 3.01 Å) [LaAs₆ octahedron]", "Y1": "6 As at 2.90 Å [YAs₆ octahedron]", "Y2": "6 As at 2.95 Å [YAs₆ octahedron]", "As1": "4 Y (2 at 2.90 and 2 at 2.95 Å) and 2 La at 3.01 Å", "As2": "5 Y (1 at 2.90 and 4 at 2.95 Å) and 1 La at 3.00 Å"}, "lowest_mixture_of_other_formulas": [{"formula": "YAs", "space_group": "Fm-3m", "share_of_atoms": 0.75, "formation_energy_eV_per_atom": -1.831, "structure_is_from": "the Materials Project"}, {"formula": "LaAs", "space_group": "Fm-3m", "share_of_atoms": 0.25, "formation_energy_eV_per_atom": -1.834, "structure_is_from": "the Materials Project"}], "energy_above_that_mixture_meV_per_atom": 18}, "structure": {"cell": {"a": 8.349, "b": 11.799, "c": 4.173}, "sites": [["La", "2a", 0, 0, 0], ["Y", "2b", 0.5, 0, 0], ["Y", "4f", 0.25, 0.25, 0.5], ["As", "4h", 0.2592, 0, 0.5], ["As", "4i", 0, 0.2544, 0]], "relaxed_in": "r²SCAN+rVV10", "before_relaxation": {"source": "a calculated one from the Alexandria database", "space_group": "Cmmm", "cell": {"a": 8.381, "b": 11.844, "c": 4.191}, "sites": [["La", "2a", 0, 0, 0], ["Y", "2b", 0.5, 0, 0], ["Y", "4f", 0.25, 0.25, 0.5], ["As", "4h", 0.2586, 0, 0.5], ["As", "4i", 0, 0.2542, 0]]}}, "notes_on_the_results": {"notes": ["Through its 6 As, La shares edges with 2 La and 10 Y, and corners with 6 Y. Through its 6 As, Y1 shares edges with 2 La and 10 Y, and corners with 6 La. Through its 6 As, Y2 shares edges with 4 La and 8 Y, and corners with 6 Y (Y–As–Y 177 to 178°).", "The formation energy is relative to double hcp La, hcp Y (ferromagnetic in r²SCAN+rVV10, unlike the real metal; the moments lower that metal by about 40 meV per Y atom) and grey As.", "The relaxed crystal is itself among the listed phases, one from Alexandria.", "No lower state came from starting with parallel spins.", "It has no gap, as the valence and conduction bands overlap, by at least 0.41 eV."], "on_the_method": {"known_error": "On compounds with a large volume per atom in our tests, it missed measured formation enthalpies by 0.06 eV per atom and volumes by 1.7% on average. Its competing phases and elements may have used any of our builds. Put on one zero, their energies agreed within 0.13 meV per atom in nine of ten, but about one magnetic run in fifty ended in another state."}}, "run_times": {"relaxation_and_ground_state": ["The learned potential PET-MAD, first guess at the structure, which DFT may not use (8 atoms): 15 s on 4 vCPUs (AMD EPYC).", "r²SCAN+rVV10 single point, 5 runs (8 atoms): from 9 s (144 k-points, light settings) to 23 s (144 k-points, spin-polarised, light settings) on 4 vCPUs (AMD EPYC), summing to 85 s.", "r²SCAN+rVV10 relaxation (8 atoms, 225 k-points, 4 steps): 9 s on 16 vCPUs (AMD EPYC).", "r²SCAN+rVV10 single point with band energies, 2 runs (8 atoms, 240 k-points): 14 s (bands at 188 k-points) and 19 s (bands at 554 k-points) on 16 vCPUs (AMD EPYC).", "r²SCAN+rVV10 single point with band energies (8 atoms, 240 k-points, bands at 8 k-points): 10 s on 4 vCPUs (AMD EPYC).", "Together these used 19 vCPU-minutes."]}}